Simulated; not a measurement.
{"material": "amorphous SiO₂/largely crystalline HfO₂ with an oxide layer of Pm, at 10.9×10¹⁴ cations/cm²", "family": "thinner and thicker dipole layers between amorphous silica and largely crystalline hafnia", "design": {"dopant": "Pm", "codopant": null, "share": 50, "cations": 12}, "added_cations_1e14_per_cm2": {"Pm": 10.88}, "method": "Learned potentials made this structure. NEP89 quenched the two films, and PET-MAD relaxed them, and then, with every mass set to 25 u, melted the middle of the stack at 5000 K, held it at 3200 K for 4.5 ps, cooled it to 1400 K in 9 ps and then to 100 K, and relaxed it. r²SCAN in our DFT code at 500 eV (PAW, Γ point, dipole correction) then relaxed it for up to 12 steps, towards 0.12 eV/Å. Atoms tagged 0 stayed where the potentials put them, and those tagged 2 moved as one body. The undoped stacks' and crystalline oxides' values were calculated beforehand in our DFT code, with the same PAW files. A threshold shift is the vacuum step of a blank, which is the same stack with a layer of HfO₂, less this stack's. The learned potential is poor for open 4f shells, so it melted La in place of Pm, and only the DFT relaxation tells the two apart. There Pm is trivalent, with its 4f electrons held in the core, so their levels are left out of the gap. The blank's layer has as many cations as this one. What HSE06 adds to the blank is taken from a blank with eight. No cell was tested for whether bonds still join the silica to the hafnia.", "check_against_measurements": "At this dose the method failed its check. With La, Al and Y, mean shifts from the blank were 0.37 V off, where predicting no shift gives 0.29, though the three came out in the measured order. From the stack with no layer, which wasn't the check's zero, they were 0.20 V off. The measured values were interpolated or scaled from other doses, and the other elements and quantities are unchecked at this one. No measured shift was compared for Pm.", "limits": "There is no silicon channel, gate metal or fixed charge, and the layer was put at the interface by hand. The potentials have no explicit long-range electrostatics. PET-MAD's energies favour large dipoles more than r²SCAN's do, so it probably exaggerates differences between layers. The slab's free faces can set its gap. The melt's height is fixed by an assumed volume for each oxide, which the added thickness mostly repeats.", "note": "This is one small glass. Its step scatters from glass to glass by 0.6 to 1.2 V, depending on the layer, so only the mean of many is a prediction. A state's shares are as our DFT code divides it among the atoms, and another division would give other shares.", "caution": "Some of these results are doubtful; see the notes after them.", "zero_of_the_shifts": "The blank only adds HfO₂ to HfO₂, which should shift nothing, yet its vacuum step lies 0.41 ± 0.05 V from that of the stack with no layer, for an unknown cause. So the zero of these shifts is unsure by about that much, and those from the blank were mostly more negative than the measured ones.", "threshold_shift_of_all_cells_V": {"mean": -0.833, "standard_error": 0.078, "cells": 128, "mean_from_the_stack_with_no_layer": -0.423}, "r2SCAN": {"vacuum_step_hafnia_less_silica_eV": 0.947, "slab_gap_eV": 3.242, "highest_filled_state_shares": {"O": 0.96, "Si": 0.0, "Hf": 0.04, "Pm": 0.0}, "lowest_empty_state_shares": {"O": 0.68, "Si": 0.3, "Hf": 0.0, "Pm": 0.02}, "threshold_shift_V": -2.511, "largest_force_left_eV_per_angstrom": 0.185, "dopants": {"Pm": {"effective_coordination_number": 5.5, "oxygen_bond_angstrom": 2.376, "share_of_its_oxygens_on_Si": 0.36, "share_of_its_oxygens_on_Hf": 0.62}}, "Si_O_Si_bridges": 41, "oxygens_on_one_Si": 14, "O_O_bonds": 0}, "structure_from_the_learned_potentials": {"cell_angstrom": [10.5, 10.5, 31.0], "elements": "O O O O O O Si O O O O O Si Si O O Si O O Si O O Si Si O O O Si O Si Si O O O O O Si O O O Si O O Si Si Si O Si Si Si Si Si O O Si Si O O O O O Si O O Si O O O O O O O Hf O Hf Hf O Hf Hf Hf O Hf O O O O O O O Hf Hf O Hf Hf O O O O Hf O O O Hf O O O O Hf O O O O O Hf O O O Hf Hf Hf O Hf O O O Hf Hf O O O O O O O O O O Hf Hf O O O Hf O O Pm O O Pm O O Pm Pm O Pm O Pm O Pm O Pm O Pm O O O O O O Pm Pm O Pm O", "tags": "110111010000111101000011111101010110011010100010111110011111100110000001211121212222122121212111212211212112111221112111122221221122122221211122111111111111111111111111111111", "positions_angstrom": [[0.508, 7.06, 12.099], [8.596, 6.068, 16.083], [5.738, 10.232, 6.33], [2.679, 8.11, 11.388], [2.463, 3.95, 11.366], [4.001, 10.422, 10.681], [6.43, 6.566, 7.558], [8.862, 0.735, 11.513], [1.25, 0.537, 7.443], [0.655, 1.933, 5.323], [3.642, 8.702, 6.768], [6.142, 5.999, 9.08], [5.922, 7.565, 15.459], [5.004, 6.656, 10.069], [10.073, 1.152, 9.035], [7.422, 8.116, 15.024], [0.728, 7.141, 7.959], [2.196, 1.682, 9.544], [9.621, 7.134, 5.413], [8.644, 1.46, 8.298], [10.139, 5.967, 7.717], [3.02, 0.403, 5.65], [4.095, 3.781, 11.224], [9.664, 10.006, 12.219], [9.99, 10.411, 13.737], [0.487, 9.579, 11.303], [8.766, 5.818, 12.813], [1.234, 3.071, 12.012], [0.461, 9.756, 5.218], [4.042, 9.034, 11.57], [0.999, 1.764, 8.48], [4.469, 5.329, 10.824], [2.16, 6.698, 7.307], [0.911, 7.483, 9.536], [4.451, 2.498, 10.213], [4.944, 6.432, 6.844], [1.363, 0.512, 5.827], [8.08, 2.388, 9.528], [0.36, 4.193, 12.861], [7.773, 0.113, 8.071], [3.722, 1.123, 9.615], [8.379, 9.39, 5.901], [8.841, 8.548, 12.212], [7.14, 9.61, 6.958], [4.124, 10.233, 6.708], [3.674, 7.267, 7.479], [4.013, 9.531, 13.072], [10.28, 2.947, 6.308], [9.561, 7.233, 12.853], [9.242, 4.242, 12.998], [2.921, 4.262, 16.365], [9.042, 2.232, 10.866], [1.833, 1.878, 12.869], [0.056, 8.493, 7.364], [9.87, 8.713, 5.911], [8.856, 7.554, 15.611], [9.965, 7.577, 14.388], [2.553, 7.681, 15.086], [5.056, 8.912, 15.719], [3.905, 4.136, 19.96], [4.241, 3.535, 15.716], [9.252, 5.818, 6.36], [8.962, 2.128, 6.846], [5.195, 7.888, 11.159], [1.115, 8.113, 10.988], [9.746, 4.379, 5.717], [3.961, 7.389, 9.074], [6.796, 8.162, 7.622], [7.65, 5.815, 6.766], [4.055, 0.388, 8.201], [0.745, 3.134, 7.623], [3.585, 5.359, 17.382], [5.18, 6.644, 24.252], [8.95, 1.546, 22.065], [5.156, 0.4, 20.0], [8.506, 5.581, 20.145], [5.18, 2.76, 25.726], [7.15, 8.424, 21.654], [3.43, 4.056, 25.356], [0.271, 8.321, 18.334], [1.68, 2.76, 25.728], [6.932, 9.307, 25.353], [10.43, 0.277, 23.967], [6.93, 2.806, 23.771], [4.759, 3.556, 12.673], [5.183, 8.012, 25.723], [5.18, 10.452, 25.778], [10.416, 10.312, 19.335], [3.428, 2.805, 23.771], [5.204, 0.314, 16.546], [3.43, 9.306, 25.353], [8.54, 6.851, 22.079], [6.928, 4.056, 25.355], [10.495, 3.398, 21.762], [6.762, 7.061, 20.15], [6.661, 4.566, 19.997], [3.43, 0.278, 23.964], [7.179, 3.266, 16.619], [8.678, 6.642, 24.253], [10.434, 8.057, 23.767], [1.407, 9.39, 21.828], [9.14, 9.264, 21.695], [10.431, 9.304, 25.354], [1.879, 4.081, 21.599], [3.432, 5.529, 23.966], [10.418, 5.516, 20.874], [5.232, 1.57, 22.061], [1.68, 6.642, 24.251], [9.247, 7.49, 19.468], [5.953, 6.912, 16.96], [8.528, 4.051, 21.602], [8.681, 8.011, 25.724], [8.68, 10.453, 25.782], [6.746, 3.027, 21.647], [5.157, 4.171, 22.107], [1.402, 7.857, 19.924], [10.431, 2.804, 23.773], [0.004, 0.311, 21.364], [10.49, 7.634, 21.55], [3.421, 2.815, 21.61], [9.15, 4.353, 18.672], [5.182, 1.393, 24.253], [3.432, 8.055, 23.769], [1.68, 5.202, 25.779], [5.18, 5.202, 25.78], [5.159, 5.723, 20.757], [1.68, 1.392, 24.255], [8.682, 2.761, 25.728], [3.739, 6.936, 19.956], [4.682, 9.438, 21.291], [8.677, 5.202, 25.782], [6.929, 5.528, 23.966], [1.769, 6.785, 22.214], [6.934, 8.057, 23.768], [1.68, 8.01, 25.722], [6.933, 0.28, 23.965], [1.681, 10.452, 25.781], [3.114, 8.245, 21.587], [10.429, 4.056, 25.357], [3.285, 1.32, 20.208], [5.176, 7.04, 22.219], [0.151, 2.27, 20.09], [8.682, 1.394, 24.256], [10.428, 5.528, 23.968], [6.016, 1.311, 14.878], [7.244, 8.564, 18.267], [9.914, 1.891, 16.852], [9.368, 8.623, 16.721], [1.908, 1.22, 18.298], [1.931, 3.409, 17.366], [4.928, 9.542, 18.351], [3.012, 6.199, 13.632], [5.434, 3.624, 18.12], [3.294, 0.59, 15.632], [1.868, 5.364, 19.539], [1.716, 9.435, 17.313], [10.128, 4.43, 16.598], [1.474, 1.624, 22.198], [8.375, 1.168, 15.32], [7.024, 9.842, 20.187], [6.371, 4.196, 14.797], [8.425, 3.353, 11.898], [4.05, 1.398, 13.602], [0.899, 6.554, 17.611], [8.79, 3.64, 14.417], [6.52, 2.013, 19.849], [4.546, 1.526, 17.988], [5.305, 6.455, 14.435], [0.123, 2.686, 10.863], [1.592, 9.646, 14.963], [8.7, 1.805, 18.815], [7.224, 0.261, 17.159], [3.535, 7.705, 17.474], [1.997, 4.839, 15.167]]}, "structure_after_r2SCAN": {"cell_angstrom": [10.5, 10.5, 31.0], "elements": "O O O O O O Si O O O O O Si Si O O Si O O Si O O Si Si O O O Si O Si Si O O O O O Si O O O Si O O Si Si Si O Si Si Si Si Si O O Si Si O O O O O Si O O Si O O O O O O O Hf O Hf Hf O Hf Hf Hf O Hf O O O O O O O Hf Hf O Hf Hf O O O O Hf O O O Hf O O O O Hf O O O O O Hf O O O Hf Hf Hf O Hf O O O Hf Hf O O O O O O O O O O Hf Hf O O O Hf O O Pm O O Pm O O Pm Pm O Pm O Pm O Pm O Pm O Pm O O O O O O Pm Pm O Pm O", "tags": "110111010000111101000011111101010110011010100010111110011111100110000001211121212222122121212111212211212112111221112111122221221122122221211122111111111111111111111111111111", "positions_angstrom": [[0.413, 6.886, 12.119], [8.133, 5.792, 15.786], [5.738, 10.232, 6.33], [2.638, 7.96, 11.582], [2.324, 3.849, 11.508], [3.752, 10.15, 10.531], [6.43, 6.566, 7.558], [8.777, 0.527, 11.385], [1.25, 0.537, 7.443], [0.655, 1.933, 5.323], [3.642, 8.702, 6.768], [6.142, 5.999, 9.08], [5.584, 7.494, 15.4], [4.94, 6.529, 10.06], [10.076, 1.129, 8.99], [7.052, 7.94, 14.791], [0.728, 7.141, 7.959], [2.177, 1.679, 9.533], [9.621, 7.134, 5.413], [8.644, 1.46, 8.298], [10.139, 5.967, 7.717], [3.02, 0.403, 5.65], [3.966, 3.692, 11.33], [9.514, 9.838, 12.227], [9.687, 10.316, 13.761], [0.447, 9.436, 11.46], [8.647, 5.611, 12.708], [1.101, 2.908, 12.126], [0.461, 9.756, 5.218], [4.037, 8.89, 11.559], [0.999, 1.764, 8.48], [4.34, 5.152, 10.671], [2.16, 6.698, 7.307], [0.928, 7.472, 9.555], [4.36, 2.296, 10.438], [4.944, 6.432, 6.844], [1.363, 0.512, 5.827], [8.063, 2.347, 9.521], [0.125, 3.893, 13.025], [7.773, 0.113, 8.071], [3.649, 1.004, 9.66], [8.379, 9.39, 5.901], [8.74, 8.362, 12.119], [7.14, 9.61, 6.958], [4.124, 10.233, 6.708], [3.674, 7.267, 7.479], [4.305, 9.581, 12.934], [10.28, 2.947, 6.308], [9.411, 7.041, 12.814], [9.0, 4.03, 13.051], [2.553, 4.298, 16.384], [8.967, 2.08, 10.89], [1.75, 1.678, 12.885], [0.056, 8.493, 7.364], [9.87, 8.713, 5.911], [8.413, 7.332, 15.481], [9.652, 7.405, 14.372], [2.239, 7.772, 15.013], [4.714, 8.838, 15.608], [3.426, 4.14, 19.859], [3.927, 3.59, 15.822], [9.252, 5.818, 6.36], [8.962, 2.128, 6.846], [5.155, 7.714, 11.168], [1.082, 7.984, 11.084], [9.746, 4.379, 5.717], [3.961, 7.389, 9.074], [6.796, 8.162, 7.622], [7.65, 5.815, 6.766], [4.055, 0.388, 8.201], [0.745, 3.134, 7.623], [3.168, 5.434, 17.384], [4.664, 6.517, 24.099], [8.404, 1.44, 21.929], [4.601, 0.341, 19.814], [8.031, 5.5, 19.952], [4.663, 2.633, 25.572], [6.707, 8.263, 21.565], [2.914, 3.929, 25.202], [-0.17, 8.21, 18.204], [1.164, 2.634, 25.574], [6.415, 9.18, 25.2], [9.914, 0.15, 23.814], [6.414, 2.679, 23.618], [4.635, 3.529, 12.773], [4.666, 7.885, 25.57], [4.664, 10.326, 25.624], [9.964, 10.154, 19.201], [2.912, 2.678, 23.617], [4.908, 0.234, 16.428], [2.914, 9.18, 25.2], [8.06, 6.682, 21.935], [6.412, 3.929, 25.202], [10.008, 3.278, 21.595], [6.33, 6.96, 19.992], [6.18, 4.468, 19.755], [2.914, 0.151, 23.81], [6.74, 3.134, 16.836], [8.162, 6.516, 24.1], [9.917, 7.93, 23.613], [0.8, 9.232, 21.676], [8.6, 9.135, 21.576], [9.914, 9.177, 25.201], [1.366, 3.984, 21.417], [2.915, 5.402, 23.813], [9.936, 5.407, 20.668], [4.712, 1.486, 21.888], [1.164, 6.515, 24.098], [8.787, 7.453, 19.363], [5.691, 6.95, 16.936], [8.041, 3.912, 21.332], [8.164, 7.884, 25.571], [8.164, 10.326, 25.629], [6.263, 2.906, 21.506], [4.725, 4.121, 21.951], [0.955, 7.708, 19.771], [9.915, 2.677, 23.62], [-0.564, 0.182, 21.218], [9.983, 7.51, 21.407], [2.935, 2.782, 21.457], [8.753, 4.332, 18.455], [4.665, 1.266, 24.099], [2.915, 7.929, 23.615], [1.164, 5.075, 25.625], [4.664, 5.075, 25.626], [4.72, 5.674, 20.577], [1.164, 1.266, 24.102], [8.165, 2.635, 25.575], [3.284, 6.878, 19.772], [3.73, 9.551, 20.988], [8.16, 5.075, 25.628], [6.412, 5.402, 23.812], [1.234, 6.628, 22.059], [6.418, 7.93, 23.614], [1.164, 7.884, 25.569], [6.416, 0.154, 23.812], [1.165, 10.325, 25.627], [2.557, 8.114, 21.427], [9.913, 3.929, 25.204], [2.745, 1.445, 19.964], [4.687, 7.036, 22.028], [-0.408, 2.158, 19.888], [8.166, 1.267, 24.103], [9.912, 5.402, 23.814], [5.81, 1.378, 14.832], [6.851, 8.564, 18.264], [9.589, 1.887, 16.791], [8.816, 8.344, 16.684], [1.153, 1.226, 18.304], [1.559, 3.42, 17.371], [4.603, 9.428, 18.172], [2.716, 6.166, 13.731], [4.809, 3.433, 18.123], [3.097, 0.509, 15.348], [1.446, 5.367, 19.455], [1.29, 9.436, 17.219], [9.848, 4.408, 16.512], [0.913, 1.506, 22.021], [8.083, 1.089, 15.31], [6.349, 9.705, 20.216], [6.085, 4.123, 14.992], [8.269, 3.111, 11.928], [3.991, 1.278, 13.469], [0.378, 6.384, 17.504], [8.41, 3.465, 14.44], [6.026, 1.922, 19.692], [4.111, 1.342, 17.844], [4.909, 6.308, 14.487], [0.043, 2.539, 10.917], [1.306, 9.733, 14.982], [8.098, 2.088, 18.588], [6.93, 0.169, 17.057], [3.216, 7.729, 17.382], [1.64, 4.831, 15.159]]}, "notes_on_the_results": {"known_limit": "Where our DFT code holds a lanthanide's 4f shell in the core, it uses pslibrary's PAW files with an added f projector. That projector was set by agreement with VASP, so a repeat in VASP isn't wholly independent. "}, "run_times": ["melt and quench of 2 cells with the learned potential PET-MAD, 64 runs (174 atoms): 4,081 to 6,000 s each on 4 vCPUs (AMD EPYC).", "r²SCAN relaxation in our DFT code, 128 runs (174 atoms): 169 to 997 s each on 16 vCPUs (AMD EPYC, Intel Xeon).", "HSE06 single point in our DFT code, 4 runs (174 atoms): 548 to 1,548 s each on 16 vCPUs (AMD EPYC, Intel Xeon)."]}